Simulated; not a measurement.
{"step": "MoF2* + H* → MoF* + HF*", "face": "β-Mo₂N(001)", "about": "Part of a network of reactions for the thermal atomic layer deposition of Mo2N on itself. The slab was cut from the crystal at rev-vdW-DF2's lattice (a = 4.244, c = 7.987 Å), and is 10.3 Å thick, with its lowest 67% of atoms held and Mo and N outermost. In rev-vdW-DF2 it had the lowest surface energy of 12 endings with the film's own formula, of 8 low-index faces that aren't polar, each in its smallest cell. In rev-vdW-DF2's tests of this slab with Cl, CO and an adatom, a finer k-mesh than the energies' moved an energy of adsorption by up to 0.03 eV (1.3%), a wider cell (where the site was the same) by 0.01 eV (0.4%), and more held layers by 0.01 eV (0.6%), where the percentages are of those energies' mean size. In rev-vdW-DF2 3.5% of the bulk crystal's phonon modes are imaginary, down to 125i cm⁻¹, so it may distort, though this slab didn't. By that functional's static energies this ending would take up more N wherever the film is stable, so a lone fragment here binds to a face that would probably be partly covered. Vibrations are taken on a rigid slab, so by the reduced mass the stretch of a bond to one of its N, other than H's, can be a quarter or more too low. The film is taken to be this form of the crystal, though it may grow in another, or be amorphous.", "method": "Plane-wave PAW DFT in our DFT code. rev-vdW-DF2 made the structures and vibrations, from starts that learned potentials proposed, and r²SCAN+rVV10, optB88-vdW and RPBE are single points on those structures. optB88-vdW is close kin to rev-vdW-DF2, so their agreement shows little, and RPBE has no dispersion, so it binds large fragments too weakly. A star marks what is adsorbed. Each fragment is alone in its cell on a clean face, where a film that grows is crowded and rough. Energies are electronic, with no zero-point energy unless they say so. The slab is Mo72N36, with its lowest 72 atoms held, in a cell of 1.08 nm² by 27.5 Å, with a dipole correction. Its k-mesh is 2×2 shifted for structures and 3×3 shifted for energies, which are extrapolated from a Gaussian smearing of 0.2 eV. Each energy had a search for lower electronic states. rev-vdW-DF2's also tested for a magnet, and the other methods have spin only where it found one. Wavenumbers are with the slab held still, so by the reduced mass the stretch of a bond to one of its atoms is too low, by up to about half where that atom is much the lighter. Reactants and products are each at their lowest found, and apart, from runs that aren't among those timed here. Atoms count as bonded within 1.22 times the sum of their covalent radii plus 0.1 Å, and hollows of different stacking aren't told apart.", "search": "The learned potential PET-MAD began 36 scans and 80 guesses with the bonds half made, and refined the lowest, which it also tried at 24 other places. Another learned potential climbed from 32 copies of the lowest tops. DFT tried 2 of the lowest paths, and a lower one may exist. Moves between sites and conformers are taken to be faster than the step. One calculator jumped between all these structures, which is the likely cause of any warning on its trajectory's energy.", "known_errors": ["Against 15 barriers of small molecules on Ru, Rh, Ir and NiAl, derived from measurements (three are those of functionals that match molecular beams, one of them RPBE), the mean absolute error was 0.41 eV (46% of the mean size) in rev-vdW-DF2, 0.50 (55%) in r²SCAN+rVV10, 0.35 (39%) in optB88-vdW and 0.16 (18%) in RPBE. On average rev-vdW-DF2 put the 7 from the gas 0.56 eV (77%) too low, the 5 splittings on the surface 0.29 eV (31%) too low and the 3 recombinations 0.28 eV (22%) too high. In rev-vdW-DF2, 29 differences between them of over 0.2 eV (0.87 on average) were 58% off, and 86% had the right sign. So rev-vdW-DF2 missed our pass mark (0.2 eV and 25%, with differences under 50% off and 85% right in sign). RPBE met it. Trends between faces are barely tested. No measured case had a halogen, a precursor or a large ligand, or was on Mo or a silicide.", "In all 26 whole reactions that were checked against tabulated enthalpies (of metal halides, carbonyls and RuO₄), all four methods put the way from the gaseous precursor to the film too far uphill, by a mean 1.6 to 1.9 eV a molecule (47% to 57% of the mean size). Their spread doesn't show this error, and how it's shared among the steps is unknown.", "A random 162 steps were searched again on PET-MAD alone, about three times as hard and from another seed. In rev-vdW-DF2 its top was over 0.1 eV lower (about 14% of a typical barrier) in 24, and that much higher in 11. Only 10 of the lower ones were converged saddles that lead to the products, and those were at most 0.5 eV lower.", "As a test of the program alone, VASP made r²SCAN+rVV10 single points on the same structures for 1099 steps of smaller fragments without spin. Its barriers differed from our DFT code's by a mean 0.004 eV (0.6% of their mean size), and by at most 0.03."], "outcome": "The top is a saddle that was converged on DFT's forces, with a negative curvature along its mode. DFT relaxations from its two sides gave the structures before and after it. Those could stop at 0.05 eV/Å, so either may be a shelf and no true minimum.", "top_above_the_reactants_eV": {"rev-vdW-DF2": 1.86, "r²SCAN+rVV10": 2.03, "optB88-vdW": 1.95, "RPBE": 1.65, "range": "0.38 eV, 20% of their mean size (0.17 eV without RPBE)"}, "reaction_energy_eV": {"rev-vdW-DF2": 1.68, "r²SCAN+rVV10": 1.85, "optB88-vdW": 1.75, "RPBE": 1.37, "range": "0.48 eV, 29% of their mean size (0.17 eV without RPBE)", "signs": "agree"}, "rates": {"about": "By transition-state theory, at kT/h over the highest in free energy of the top and the two sides, with no tunnelling, diffusion or count of equivalent paths. Where two fragments meet, a constant is per site, and is to be multiplied by both coverages. The adsorbate's atoms vibrate harmonically on a rigid slab, with imaginary modes and those under 50 cm⁻¹ raised to that, which understates the entropy of what is loosely bound.", "°C": [200, 300, 400], "forward": {"rev-vdW-DF2_zero_point_change_to_the_top_eV": -0.07, "rev-vdW-DF2_prefactor_over_the_top_at_300_°C_per_s": "1.2e+14", "log10_rate_constant_per_s": {"rev-vdW-DF2": [-5.2, -1.7, 0.7], "r²SCAN+rVV10": [-7.0, -3.2, -0.6], "optB88-vdW": [-6.1, -2.5, 0.1], "RPBE": [-2.9, 0.1, 2.3], "range": [4.1, 3.3, 2.9], "range_without_RPBE": [1.8, 1.5, 1.3]}}, "backward": {"rev-vdW-DF2_zero_point_change_to_the_top_eV": -0.13, "rev-vdW-DF2_prefactor_over_the_top_at_300_°C_per_s": "2.0e+12", "log10_rate_constant_per_s": {"rev-vdW-DF2": [11.7, 11.8, 11.9], "r²SCAN+rVV10": [11.8, 11.9, 12.0], "optB88-vdW": [11.6, 11.7, 11.9], "RPBE": [10.7, 11.0, 11.2], "range": [1.1, 0.9, 0.8], "range_without_RPBE": [0.2, 0.2, 0.1]}}}, "in_rev-vdW-DF2": {"apart": {"MoF2*": "Mo to 4 Mo; F to 1 Mo (×2)", "H*": "H to 4 Mo", "MoF*": "Mo to 5 Mo", "HF*": "F to 1 Mo"}, "along_the_path": {"before": {"eV_against_the_top_on_the_structures_mesh": -1.48, "parting_Mo1–F2_Å": 2.02, "forming_F2–H4_Å": 3.15, "bonded": "Mo to 4 Mo; F to 1 Mo; H to 4 Mo"}, "top": {"eV_against_the_top_on_the_structures_mesh": 0.0, "parting_Mo1–F2_Å": 3.44, "forming_F2–H4_Å": 1.14, "bonded": "Mo to 5 Mo; F to 1 Mo"}, "after": {"eV_against_the_top_on_the_structures_mesh": -0.04, "parting_Mo1–F2_Å": 3.38, "forming_F2–H4_Å": 1.0, "bonded": "Mo to 5 Mo; F to 1 Mo"}}, "at_the_top": {"bonds_to_the_slab_Å": {"Mo1–Mo(s)": [2.54, 2.56, 2.61, 2.62, 3.34], "F2–Mo(s)": [2.27]}, "own_bonds_Å": {"Mo1–F3": 1.88, "F2–H4": 1.14}, "bader_charge_e": -0.48, "bader_charges_e": {"Mo1": 0.59, "F2": -0.71, "F3": -0.64, "H4": 0.29}, "work_function_eV": {"clean": 4.15, "with_it": 4.99}, "d_band_centre_of_the_bonded_atoms_when_clean_eV": -0.33, "largest_move_of_a_slab_atom_Å": 0.11, "wavenumbers_cm-1": "574i 61 73 110 154 160 170 182 466 501 629 783", "structure_Å": "Mo1 0.00 0.00 1.27; F2 2.39 -2.43 1.67; F3 0.00 0.07 3.15; H4 3.04 -3.10 0.99; Mo(s) 0.01 -0.05 -2.07; Mo(s) -1.46 -1.53 -0.26; Mo(s) 1.49 1.42 -0.26; Mo(s) -1.48 1.41 -0.23; Mo(s) 1.49 -1.54 -0.21"}}, "run_times": ["a search for a fragment's poses with the learned potential PET-MAD (111 atoms): 723 s on 16 vCPUs (AMD EPYC).", "a search for a step's saddles with the learned potential PET-MAD (112 atoms): 3,100 s on 16 vCPUs (AMD EPYC).", "rev-vdW-DF2 search for a saddle and its ends in our DFT code, with the learned potential PET-MAD choosing the steps, 2 runs (112 atoms): 950 to 1,056 s each on 16 vCPUs (Intel Xeon).", "rev-vdW-DF2 relaxation of a slab in our DFT code (108 atoms): 56 s on 16 vCPUs (AMD EPYC).", "rev-vdW-DF2 single point on a slab in our DFT code, with a search for lower electronic states, 3 runs (108 to 112 atoms): 31 to 1,487 s each on 16 vCPUs (AMD EPYC, Intel Xeon).", "r²SCAN+rVV10 single point on a slab in our DFT code, with a search for lower electronic states, 2 runs (108 to 112 atoms): 212 to 227 s each on 16 vCPUs (AMD EPYC).", "optB88-vdW single point on a slab in our DFT code, with a search for lower electronic states, 2 runs (108 to 112 atoms): 64 to 95 s each on 16 vCPUs (AMD EPYC, Intel Xeon).", "RPBE single point on a slab in our DFT code, with a search for lower electronic states, 2 runs (108 to 112 atoms): 78 to 122 s each on 16 vCPUs (AMD EPYC, Intel Xeon).", "searches for saddles and their ends with a learned potential, and not DFT (112 atoms): 24 s on one shared H100.", "rev-vdW-DF2 force constants of an adsorbate by finite differences in our DFT code (112 atoms): 479 s on 16 vCPUs (AMD EPYC)."]}